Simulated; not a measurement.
{"formula": "Bi4(P2Se6)3", "space_group": "P-1", "property": "band gap", "method": {"name": "HSE06, without phonons or spin–orbit coupling, but for the values that name the coupling", "program": "dft", "known_error": "In our tests on 56 compounds of Tl, Pb or Bi, HSE06 without spin–orbit coupling missed the measured gap by 0.5 eV on average, and was usually too wide."}, "notes": ["HSE06's band edges were sought on its k-mesh, at points where the ground state's bands lie at or near their edges, and where its own levels pointed to a narrower gap. So a place that symmetry doesn't fix is usually taken from those bands, and is only rough.", "The change that spin–orbit coupling makes to the gap is from HSE06 made self-consistent with it.", "HSE06's band edges weren't searched for again with the coupling, so its gap with that may really be narrower.", "In our tests on 16 gaps under 4 eV, HSE06 with the coupling was 0.2 eV narrower than measured on average, and it can be 1 eV narrower in an ionic crystal.", "Coordinates of k are in the reciprocal axes of the conventional cell."], "caution": "The crystal's structure or ground state is in some doubt; see the notes after the results.", "values": {"band_gap_eV": 2.04, "gap_type": "indirect", "valence_top_at": "near k = (−0.17, 0.28, 0.25)", "conduction_bottom_at": "zone-boundary point k = (0.5, 0, 0)", "least_direct_gap_eV": 2.15, "least_direct_gap_at": "near k = (0.01, −0.17, 0.42)", "band_gap_with_spin_orbit_eV": 1.61, "least_direct_gap_with_spin_orbit_eV": 1.65}, "structure": {"cell": {"a": 6.796, "b": 12.261, "c": 17.899, "alpha": 93.81, "beta": 90.43, "gamma": 91.58}, "sites": [["Bi", "2i", 0.0211, 0.1001, 0.1128], ["Bi", "2i", 0.0664, 0.4673, 0.8108], ["Bi", "2i", 0.4317, 0.9721, 0.3103], ["Bi", "2i", 0.4704, 0.6053, 0.6158], ["P", "2i", 0.0525, 0.1647, 0.7716], ["P", "2i", 0.0611, 0.4894, 0.4423], ["P", "2i", 0.0732, 0.8248, 0.113], ["P", "2i", 0.4278, 0.4131, 0.1512], ["P", "2i", 0.4308, 0.0792, 0.4872], ["P", "2i", 0.4523, 0.7468, 0.8197], ["Se", "2i", 0.1168, 0.9888, 0.7494], ["Se", "2i", 0.1203, 0.3179, 0.4193], ["Se", "2i", 0.1432, 0.6553, 0.0835], ["Se", "2i", 0.155, 0.3782, 0.0861], ["Se", "2i", 0.1593, 0.4362, 0.6271], ["Se", "2i", 0.1725, 0.7771, 0.3009], ["Se", "2i", 0.1651, 0.0294, 0.4216], ["Se", "2i", 0.1677, 0.1043, 0.9519], ["Se", "2i", 0.1986, 0.7008, 0.7463], ["Se", "2i", 0.3009, 0.1887, 0.244], ["Se", "2i", 0.3144, 0.2706, 0.779], ["Se", "2i", 0.3273, 0.9396, 0.114], ["Se", "2i", 0.3344, 0.5949, 0.446], ["Se", "2i", 0.3514, 0.8501, 0.5869], ["Se", "2i", 0.3552, 0.5102, 0.9203], ["Se", "2i", 0.3643, 0.1668, 0.5938], ["Se", "2i", 0.3753, 0.5095, 0.258], ["Se", "2i", 0.3886, 0.8322, 0.9267]], "relaxed_in": "r²SCAN+rVV10", "starting_structure": "a measured one from the Crystallography Open Database"}, "ground_state": {"method": "r²SCAN+rVV10", "program": "dft", "energy_above_hull_meV_per_atom": 0, "band_gap_eV": 1.64, "band_gap_with_spin_orbit_eV": 1.25, "magnetic_order": "none"}, "notes_on_the_results": {"notes": ["The remaining notes are on the crystal's structure and ground state.", "The ground state's band edges weren't searched for again with spin–orbit coupling, so its gap with that may be too wide."]}, "run_times": {"this_property": ["HSE06 single point with band energies, 2 runs (56 atoms, 4 k-points): 94 s (bands at 3 k-points) and 1.8 min (bands at 2 k-points) on 32 vCPUs.", "HSE06+SOC single point with band energies (56 atoms, 4 k-points, bands at 2 k-points): 10 min on 32 vCPUs (AMD EPYC).", "Together these used 7.3 vCPU-hours."]}}